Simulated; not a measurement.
{"formula": "CaMg2Au", "space_group": "Cmcm", "property": "surface energy and work function", "of": {"face": "(0 1 0)", "termination": "Ca, with 2 Mg at 1.05 Å beneath it as cut"}, "method": {"name": "r²SCAN on a slab", "program": "dft", "known_error": "In our r²SCAN tests, work functions were 0.2 eV too low on average and up to 0.7 (37 faces of 16 crystals), and five elements' mean surface energies within 21% of measurement; compounds' are untested."}, "notes": ["The surface stress is rough: in our test on one face of a metal, it went from 0.8 to 1.9 N/m with the mesh and the thickness.", "The cut breaks 22.3 Ca–Mg (3.51 Å), 5.6 Ca–Au (3.07 Å) and 5.6 Mg–Mg (3.43 Å) bonds per nm², for the two new faces together.", "The slab is bare and stoichiometric. A learned potential (PET-OMat) chose its cut and starting positions, from which r²SCAN relaxed it. A reconstruction may have been missed, and no other thickness was tried.", "The values leave out spin–orbit coupling."], "structure": {"cell": {"a": 4.343, "b": 10.653, "c": 8.259}, "sites": [["Ca", "4c", 0, 0.0566, 0.25], ["Mg", "8f", 0, 0.345, 0.0571], ["Au", "4c", 0, 0.7687, 0.25]], "relaxed_in": "r²SCAN", "starting_structure": "a calculated one from the Materials Cloud three-dimensional crystals database, as copied in the data set Massive Atomic Diversity", "slab": {"atoms": 24, "thickness_A": 16.0, "surface_cell": {"a": 4.34, "b": 8.26, "gamma": 90.0}}}, "values": {"surface_energy_J_per_m2": 0.67, "work_function_eV": 2.72, "tensile_surface_stress_averaged_over_directions_N_per_m": 0.3, "outer_atoms_move_out_from_slab_middle_A": {"Ca": -0.12}}, "ground_state": {"method": "r²SCAN", "program": "dft", "energy_above_hull_meV_per_atom": 0, "magnetic_order": "none"}, "run_times": {"this_property": ["The learned potential PET-OMat, first guess at the structure, which DFT may not use (8 atoms): 8 s on 4 vCPUs (AMD EPYC).", "The learned potential PET-OMat, screening and relaxations of candidate slabs, 3 runs (at most 112 atoms): from 20 s (1 face) to 2.4 min (13 faces) on 16 vCPUs, summing to 3.2 min.", "r²SCAN relaxation in a fixed cell, 3 runs (cell with vacuum): from 17 s (16 atoms, 81 k-points, 3 steps) to 60 s (40 atoms, 20 k-points, 4 steps) on 16 vCPUs (AMD EPYC), summing to 1.8 min.", "r²SCAN single point, 6 runs: from 12 s (8 atoms, 1,183 k-points) to 67 s (40 atoms, 42 k-points, cell with vacuum) on 16 vCPUs (AMD EPYC), summing to 2.6 min.", "Together these used 2.0 vCPU-hours.", "These runs were for 3 cuts of its faces together."]}}